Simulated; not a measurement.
{"formula": "ZnGeAs2", "space_group": "I-42d", "property": "Bader charges", "method": {"name": "r²SCAN, with Bader's analysis of the density", "program": "our DFT code", "known_error": "In our tests on over 100 crystals, our DFT code's and VASP's mean charges of an element differed by 0.01 e in the median, and by about 0.3 e at most, in perchlorates, where our DFT code's match a calculation with all the electrons."}, "notes": ["A Bader charge is not an oxidation state: in a salt it's usually smaller, and in an alloy it also counts how the atoms share the space.", "Our own script averages the atoms' charges, and gives any maximum of the density on a bond between two like atoms of a non-metal or metalloid to those atoms."], "caution": "The crystal's structure or ground state is in some doubt; see the notes after the results.", "values": {"mean_charges_e": {"Zn": 0.57, "Ge": 0.53, "As": -0.55}, "mean_basin_volumes_Å3": {"Zn": 15.9, "Ge": 19.3, "As": 27.4}}, "structure": {"cell": {"a": 5.672, "c": 11.203}, "sites": [["Zn", "4a", 0, 0, 0], ["Ge", "4b", 0, 0, 0.5], ["As", "8d", 0.2509, 0.25, 0.125]], "relaxed_in": "r²SCAN", "starting_structure": "a measured one from the Crystallography Open Database"}, "ground_state": {"method": "r²SCAN", "program": "our DFT code", "energy_above_hull_meV_per_atom": 0, "magnetic_order": "none"}, "notes_on_the_results": {"notes": ["The remaining notes are on the crystal's structure and ground state.", "Only estimates put some other structures of this formula higher, so one may still be lower. They rest partly on a stored DFT result in our DFT code's r²SCAN+rVV10, shifted by a fit to the scale of our DFT code's r²SCAN, and partly on a structure that a learned potential relaxed, and DFT didn't.", "At its size, the gap in r²SCAN is typically 20 to 40% too narrow, by our tests, and can be under half the real one."]}, "run_times": {"this_property": ["Our DFT code, r²SCAN single point with Bader charges (8 atoms, 200 k-points): 11 s on 4 vCPUs (AMD EPYC)."]}}